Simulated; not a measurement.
{"material": "amorphous Al₄₇Si₃₃Hf₂₀ oxide", "nominal_atomic_percent": {"Al": 17.0, "Hf": 7.23, "O": 63.83, "Si": 11.93}, "how_its_cells_were_made": "The learned potential PET-MAD-S 1.6 cooled 6 melts of about 100 atoms (starting temperature 3600 to 4400 K) at 80 to 97 K/ps, with its pressure corrected to DFT's, to 45% of their starting temperature, and then to 300 K in a few ps. VASP, in r²SCAN+rVV10 without spin, then relaxed each glass's atoms and volume at 0 K. Springs kept the hot anions from pairing. So fast a quench leaves more disorder than a real glass has, and the composition may really crystallise or unmix.", "cell": "Number 4 of 6. One cell's values scatter about the glass's.", "atoms_in_the_cell": {"Al": 18, "Hf": 7, "O": 65, "Si": 12}, "structure": {"method": "A learned potential's quench, last relaxed in r²SCAN+rVV10 by our DFT code.", "cubic_cell_side_angstrom": 10.732, "positions_angstrom": {"Al": [[5.27, 0.82, 7.51], [2.29, 2.84, 4.46], [6.27, 7.66, 0.91], [6.24, 7.04, 3.72], [7.27, 2.19, 5.79], [6.92, 4.58, 4.96], [9.29, 4.91, 6.56], [7.76, 7.94, 6.59], [0.26, 1.91, 2.46], [4.04, 5.31, 5.28], [2.77, 10.0, 8.58], [4.48, 1.85, 1.46], [2.17, 10.45, 3.26], [5.58, 9.14, 8.9], [6.64, 0.15, 10.61], [0.38, 5.09, 3.19], [10.38, 2.67, 8.81], [3.86, 6.98, 10.02]], "Hf": [[9.67, 6.95, 1.16], [2.38, 7.0, 7.21], [6.04, 4.75, 0.43], [7.55, 6.36, 9.13], [3.87, 5.3, 2.4], [2.85, 4.02, 9.56], [7.16, 2.08, 2.37]], "O": [[3.32, 0.73, 7.59], [1.89, 5.98, 2.53], [0.66, 0.53, 3.29], [7.65, 3.83, 1.29], [2.01, 8.83, 2.58], [3.82, 8.57, 9.05], [0.93, 7.77, 5.43], [10.17, 4.3, 7.98], [9.63, 1.38, 7.96], [1.06, 4.79, 9.94], [5.53, 4.81, 5.91], [5.38, 0.2, 9.2], [0.76, 7.44, 0.62], [5.6, 6.74, 10.13], [10.35, 5.43, 5.17], [7.03, 1.45, 7.47], [9.1, 7.88, 5.46], [8.58, 1.23, 5.17], [6.87, 8.07, 8.19], [10.06, 4.84, 1.69], [7.57, 0.11, 1.71], [3.96, 4.93, 0.23], [3.9, 7.84, 6.18], [5.69, 6.2, 1.88], [0.9, 1.83, 0.84], [6.11, 9.15, 10.72], [5.4, 1.49, 5.73], [3.12, 0.55, 1.69], [3.7, 3.21, 7.95], [4.52, 6.46, 3.96], [8.3, 9.96, 6.83], [8.0, 10.71, 9.5], [6.7, 8.4, 2.56], [0.91, 3.37, 3.39], [3.39, 7.28, 0.97], [2.53, 5.47, 6.11], [7.72, 6.67, 0.51], [8.42, 9.79, 4.01], [9.11, 8.75, 1.64], [9.31, 2.35, 2.13], [1.43, 2.45, 8.68], [6.91, 2.99, 4.13], [1.71, 9.19, 7.4], [3.21, 1.36, 4.08], [8.34, 6.27, 7.23], [2.07, 10.68, 9.99], [5.42, 1.15, 2.97], [5.34, 9.79, 7.08], [9.54, 6.18, 9.84], [10.57, 10.22, 5.72], [3.33, 2.31, 0.04], [3.41, 4.13, 4.02], [7.47, 5.88, 4.01], [6.38, 8.03, 5.37], [1.84, 2.51, 6.08], [9.56, 3.13, 10.28], [8.06, 3.79, 6.12], [4.84, 9.94, 4.53], [6.83, 4.58, 9.38], [2.34, 9.94, 4.95], [5.04, 3.54, 1.94], [0.55, 6.66, 7.97], [3.17, 5.98, 8.78], [6.05, 1.69, 0.59], [10.34, 6.83, 3.21]], "Si": [[9.24, 3.58, 1.02], [2.53, 2.19, 7.47], [4.71, 0.83, 4.39], [0.03, 5.55, 8.97], [10.29, 7.06, 4.84], [2.23, 1.07, 0.37], [8.29, 0.51, 8.03], [1.2, 9.38, 5.85], [1.95, 7.53, 1.71], [9.04, 10.45, 5.36], [5.02, 8.89, 5.76], [7.99, 9.49, 2.5]]}}, "density": {"method": "The volume that VASP's r²SCAN+rVV10 gave after the learned potential's quench.", "known_error": "It was 4% from the measured density (root mean square) in 45 oxide glasses and dense films.", "g_per_cm3": 4.18}, "thermal_conductivity": {"method": "Calculated by the harmonic theory of Allen and Feldman, in r²SCAN+rVV10 without spin, by our plane-wave PAW DFT code. That relaxed the cell's atoms again at its volume, to 0.003 eV/Å, and found its force constants by perturbation theory, at 500 eV and Γ. They were interpolated to 4×4×4 wavevectors, with the long-ranged forces of the Born charges. A mode's diffusivity sums its couplings to the others by the heat flux, and we gave that sum's delta function a Gaussian's standard deviation of 1.4 meV, which is four spacings of the lower half of the modes. The modes have Bose–Einstein statistics, and the structure is frozen at every temperature. Anharmonicity, the long free paths of sound waves, any electrons' heat and a film's interfaces are left out.", "known_error": "It usually reads low, and it failed its check on films. For about 55 bulk oxide glasses at room temperature, it gave a median 0.8 of the measured value, and 0.65 to 1.1 for eight in ten. About a quarter of those were measured as diffusivities, which we multiplied by our own heat capacities. For 19 oxide and nitride films the median was 0.8 too, but that range was 0.5 to 1.6, and it predicted the changes between one laboratory's films no better than assuming none. In–Zn and In–Ga–Zn oxides read 0.45 to 0.75, and no oxide of Hf or Zr could be checked. Other temperatures are nearly unchecked, and the cold values can be much lower still, as Si₃N₄'s was at 100 K.", "at_300_k_w_per_m_k": 0.908, "along_x_y_and_z_at_300_k_w_per_m_k": [0.818, 0.929, 0.975], "by_temperature_w_per_m_k": {"100 K": 0.386, "150 K": 0.578, "200 K": 0.722, "250 K": 0.829, "300 K": 0.908, "400 K": 1.01, "500 K": 1.07, "600 K": 1.11}}, "dielectric_response": {"method": "Perturbation theory in r²SCAN+rVV10 by our DFT code, on a shifted 2×2×2 mesh, with the ions' part from the harmonic modes at Γ. One soft mode can dominate that part in a cell.", "known_error": "These weren't themselves checked against measurements. In 356 oxide cells both constants were a median 2% above those of a method in VASP, whose static constant erred by about 25% against measured oxides. That one was 1.6 to 1.8 times too high for five of nine films with much La or Zr, and only 0.4 to 0.6 of the four highest measured constants, those of Nb₂O₅, SrTa₂O₆, LaLuO₃ and a bismuth borate.", "electronic_dielectric_constant": 2.88, "static_dielectric_constant": 8.07, "mean_born_charges_e": {"Al": 2.84, "Hf": 4.38, "O": -1.87, "Si": 3.31}}, "run_times": ["r²SCAN+rVV10 relaxation, perturbation theory with a field and Allen–Feldman sums in our DFT code (102 atoms): 506 s on 16 vCPUs (AMD EPYC)."]}